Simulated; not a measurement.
{"formula": "Ge2Sb2S5", "space_group": "P-3m1", "property": "a calculation that gave no result", "of": {"calculation": "the study of a defect", "settings": {"put": "vacancy", "on": "S", "light": true}}, "method": {"name": "the study of a defect, for the crystal as relaxed in r²SCAN+rVV10", "program": "dft"}, "caution": "The crystal's structure or ground state is in some doubt; see the notes after the results.", "structure": {"cell": {"a": 3.788, "c": 16.532}, "sites": [["Ge", "2c", 0, 0, 0.3415], ["Sb", "2d", "1/3", "2/3", 0.1121], ["S", "1a", 0, 0, 0], ["S", "2d", "1/3", "2/3", 0.4127], ["S", "2d", "1/3", "2/3", 0.7969]], "relaxed_in": "r²SCAN+rVV10", "starting_structure": "a calculated one from the Alexandria database"}, "ground_state": {"method": "r²SCAN+rVV10", "program": "dft", "energy_above_hull_meV_per_atom": 141, "magnetic_order": "none"}, "notes_on_the_results": {"notes": ["The crystal has no gap in HSE06, so its defects have no levels.", "The remaining notes are on the crystal's structure and ground state.", "The ground state's bands, in r²SCAN+rVV10, touch or overlap only slightly, and that functional can close a real gap."]}, "run_times": {"this_calculation": ["r²SCAN single point, 2 runs (9 atoms): 7 s (72 k-points) and 10 s (441 k-points) on 4 vCPUs (AMD EPYC).", "r²SCAN single point with band energies, 2 runs (9 atoms, 324 k-points): 11 s (bands at 143 k-points) and 11 s (bands at 440 k-points) on 16 vCPUs (AMD EPYC).", "r²SCAN single point with band energies, 2 runs (9 atoms, 324 k-points): 8 s (bands at 15 k-points) and 10 s (bands at 38 k-points) on 4 vCPUs (AMD EPYC).", "HSE06 single point with band energies (9 atoms, 98 k-points, bands at 5 k-points): 60 s on 16 vCPUs (AMD EPYC).", "Together these used 24 vCPU-minutes."]}}